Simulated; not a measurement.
{"material": "amorphous SiO₂/largely crystalline HfO₂ with an oxide layer of 75% Ga and 25% Tl", "family": "dipole layers between amorphous silica and largely crystalline hafnia", "design": {"dopant": "Tl", "codopant": "Ga", "share": 75}, "added_cations_1e14_per_cm2": {"Ga": 5.44, "Tl": 1.81}, "method": "Learned potentials made this structure. NEP89 quenched the two films, and PET-MAD relaxed them, and then, with every mass set to 25 u, melted the middle of the stack at 5000 K, held it at 3200 K for 4.5 ps, cooled it to 1400 K in 9 ps and then to 100 K, and relaxed it. r²SCAN at 500 eV (PAW, Γ point, dipole correction) then relaxed it for up to 12 steps, towards 0.12 eV/Å. Atoms tagged 0 stayed where the potentials put them, and those tagged 2 moved as one body. The undoped stacks' and crystalline oxides' values were calculated beforehand in the DFT code, with the same PAW files. A threshold shift is the vacuum step of a blank, which is the same stack with a layer of HfO₂, less this stack's.", "check_against_measurements": "This method missed its check: for six elements, differences between mean shifts were 0.32 V off, where 0.25 was allowed and predicting no change gives 0.44. That supports a large change's direction, and not its size. The other quantities are unchecked. No measured shift was compared for Ga. No measured shift was compared for Tl.", "limits": "There is no silicon channel, gate metal or fixed charge, and the layer was put at the interface by hand. The potentials have no explicit long-range electrostatics. PET-MAD's energies favour large dipoles more than r²SCAN's do, so it probably exaggerates differences between layers. The slab's free faces can set its gap. The melt's height is fixed by an assumed volume for each oxide, which the added thickness mostly repeats.", "note": "This is one small glass. Its step scatters from glass to glass by 0.6 to 1.2 V, depending on the layer, so only the mean of many is a prediction. A state's shares are as the DFT code divides it among the atoms, and another division would give other shares.", "zero_of_the_shifts": "The blank only adds HfO₂ to HfO₂, which should shift nothing, yet its vacuum step lies 0.26 ± 0.05 V from that of the stack with no layer, for an unknown cause. So the zero of these shifts is unsure by about that much, and those from the blank were mostly more negative than the measured ones.", "threshold_shift_of_all_cells_V": {"mean": -0.435, "standard_error": 0.077, "cells": 125, "mean_from_the_stack_with_no_layer": -0.174}, "r2SCAN": {"vacuum_step_hafnia_less_silica_eV": -0.5, "slab_gap_eV": 4.009, "highest_filled_state_shares": {"O": 0.95, "Si": 0.0, "Hf": 0.05, "Tl": 0.0, "Ga": 0.0}, "lowest_empty_state_shares": {"O": 0.53, "Si": 0.01, "Hf": 0.19, "Tl": 0.07, "Ga": 0.19}, "threshold_shift_V": -1.357, "largest_force_left_eV_per_angstrom": 0.201, "dopants": {"Ga": {"effective_coordination_number": 4.29, "oxygen_bond_angstrom": 1.896, "share_of_its_oxygens_on_Si": 0.26, "share_of_its_oxygens_on_Hf": 0.74}, "Tl": {"effective_coordination_number": 3.39, "oxygen_bond_angstrom": 2.742, "share_of_its_oxygens_on_Si": 0.38, "share_of_its_oxygens_on_Hf": 0.5}}, "Si_O_Si_bridges": 45, "oxygens_on_one_Si": 6, "O_O_bonds": 0}, "structure_from_the_learned_potentials": {"cell_angstrom": [10.5, 10.5, 29.0], "elements": "O O Si O Si O O O O O Si Si O O O O O O O Si O O Si O O O O O Si O O O O Si O Si O Si O O Si O O O Si O O O Si O Si Si Si Si Si O O O O O O O O O Si Si Si Si O Si O Si Hf O O O Hf Hf O O O O O O Hf Hf O O O O O O O O O O O O O O O Hf Hf O O Hf Hf O O Hf Hf O O O Hf O O Hf Hf Hf O Hf O O O O O Hf O O Hf Hf O Hf O O O O Hf Hf O O Hf Hf O Tl Ga Ga O Tl Ga O O Ga O O O O O Ga Ga O", "tags": "000100110111100000111011001101010000010101100100101111111100111110000000112212212121222121111221222222112111122221221122112121122211211112121112111111111111111111", "positions_angstrom": [[3.497, 2.172, 6.37], [4.709, 10.22, 8.697], [0.591, 2.062, 8.732], [7.511, 2.592, 9.412], [2.102, 1.363, 6.38], [1.678, 7.81, 5.272], [0.889, 2.115, 10.327], [3.049, 3.719, 10.372], [9.574, 1.588, 8.388], [8.742, 0.483, 10.556], [6.968, 4.033, 9.828], [9.402, 5.206, 11.528], [5.688, 3.784, 10.785], [1.025, 2.388, 5.715], [9.637, 4.157, 6.463], [4.038, 8.484, 5.924], [7.383, 0.137, 8.339], [5.687, 0.768, 6.53], [4.54, 8.258, 11.165], [4.297, 4.514, 11.034], [10.293, 5.898, 10.317], [10.448, 8.305, 9.005], [4.646, 1.017, 9.705], [8.033, 4.787, 10.754], [1.365, 6.654, 7.653], [8.922, 6.267, 8.084], [8.354, 7.688, 10.27], [2.345, 7.824, 9.931], [2.509, 8.99, 6.03], [9.104, 9.159, 12.406], [2.26, 10.498, 5.505], [3.284, 1.163, 10.62], [4.19, 7.248, 8.301], [8.236, 1.189, 9.207], [9.948, 6.637, 5.738], [6.011, 10.142, 7.672], [7.526, 5.428, 6.044], [3.916, 7.398, 9.919], [5.747, 3.474, 6.445], [5.331, 9.883, 12.964], [4.978, 2.168, 6.985], [9.533, 5.021, 17.95], [0.432, 6.962, 16.291], [4.911, 2.234, 8.628], [9.001, 5.64, 6.592], [6.85, 7.82, 12.308], [5.216, 6.1, 6.405], [1.629, 1.094, 7.929], [2.325, 2.434, 10.978], [0.963, 3.523, 8.092], [5.364, 8.306, 12.604], [9.516, 7.009, 9.375], [5.95, 0.78, 12.432], [2.805, 4.129, 13.52], [8.369, 7.8, 11.889], [4.301, 5.925, 10.354], [4.019, 4.638, 12.608], [2.042, 2.85, 12.597], [6.573, 4.87, 8.498], [2.074, 9.091, 7.583], [7.532, 0.831, 12.814], [5.824, 0.858, 10.803], [10.208, 0.957, 12.748], [5.116, 1.92, 13.171], [8.897, 0.262, 12.139], [6.244, 4.941, 6.891], [4.938, 7.596, 6.933], [1.471, 7.997, 8.578], [6.199, 8.6, 7.205], [1.042, 6.544, 6.054], [1.518, 5.007, 5.77], [0.704, 3.779, 6.49], [9.624, 9.086, 19.696], [4.681, 5.249, 19.953], [6.232, 6.466, 21.912], [9.732, 3.943, 21.722], [6.192, 3.977, 19.48], [7.981, 5.35, 22.204], [7.977, 9.229, 23.658], [8.023, 10.392, 20.076], [6.231, 3.941, 21.721], [7.849, 7.873, 19.648], [2.731, 6.465, 21.914], [7.981, 5.134, 20.083], [4.48, 5.351, 22.204], [0.98, 0.103, 22.19], [7.984, 6.79, 23.724], [7.759, 2.631, 19.402], [9.73, 1.222, 21.904], [4.404, 10.497, 19.868], [4.594, 9.584, 16.323], [10.19, 2.153, 18.54], [4.544, 7.993, 19.962], [4.478, 9.23, 23.662], [4.481, 6.79, 23.728], [2.52, 7.219, 18.692], [6.228, 9.194, 21.709], [4.479, 3.976, 23.674], [9.731, 6.468, 21.902], [4.479, 1.535, 23.719], [9.731, 9.196, 21.707], [6.232, 7.94, 23.295], [4.888, 7.651, 15.956], [5.913, 7.598, 17.89], [2.731, 9.191, 21.708], [7.973, 6.483, 18.135], [3.611, 3.619, 16.911], [4.729, 2.806, 18.52], [4.891, 1.956, 16.202], [0.98, 5.351, 22.203], [9.731, 7.938, 23.29], [0.982, 3.977, 23.675], [0.98, 1.534, 23.721], [3.383, 3.383, 14.817], [2.731, 7.94, 23.295], [2.73, 1.217, 21.903], [8.753, 1.609, 16.437], [8.184, 1.062, 18.24], [9.731, 2.684, 23.302], [6.23, 2.683, 23.301], [1.968, 4.9, 16.861], [0.371, 1.46, 16.682], [7.979, 3.976, 23.677], [0.766, 4.996, 19.954], [2.729, 3.941, 21.719], [2.876, 7.792, 15.583], [2.338, 2.132, 17.19], [4.479, 0.101, 22.189], [0.976, 6.789, 23.725], [6.23, 1.218, 21.906], [9.579, 3.807, 19.577], [4.451, 0.767, 17.833], [7.98, 1.534, 23.723], [2.793, 9.065, 19.612], [0.972, 9.904, 20.073], [9.97, 3.977, 12.351], [10.168, 7.543, 18.608], [0.979, 9.229, 23.661], [0.907, 5.996, 18.218], [7.98, 0.104, 22.189], [8.325, 7.677, 16.585], [6.359, 0.104, 18.104], [6.214, 9.048, 19.548], [2.73, 2.683, 23.299], [0.372, 2.63, 15.094], [7.806, 3.622, 15.483], [1.852, 6.234, 15.47], [4.384, 6.553, 18.701], [0.646, 9.914, 16.002], [1.634, 9.428, 12.823], [4.088, 1.542, 14.613], [4.345, 5.813, 16.844], [9.084, 6.482, 12.512], [9.96, 8.526, 16.663], [2.737, 10.08, 17.865], [2.757, 0.332, 14.592], [9.514, 10.036, 17.916], [4.978, 7.507, 13.946], [1.824, 5.326, 13.896], [0.13, 2.624, 13.337], [2.562, 9.617, 16.002], [6.731, 4.911, 17.817]]}, "structure_after_r2SCAN": {"cell_angstrom": [10.5, 10.5, 29.0], "elements": "O O Si O Si O O O O O Si Si O O O O O O O Si O O Si O O O O O Si O O O O Si O Si O Si O O Si O O O Si O O O Si O Si Si Si Si Si O O O O O O O O O Si Si Si Si O Si O Si Hf O O O Hf Hf O O O O O O Hf Hf O O O O O O O O O O O O O O O Hf Hf O O Hf Hf O O Hf Hf O O O Hf O O Hf Hf Hf O Hf O O O O O Hf O O Hf Hf O Hf O O O O Hf Hf O O Hf Hf O Tl Ga Ga O Tl Ga O O Ga O O O O O Ga Ga O", "tags": "000100110111100000111011001101010000010101100100101111111100111110000000112212212121222121111221222222112111122221221122112121122211211112121112111111111111111111", "positions_angstrom": [[3.497, 2.172, 6.37], [4.709, 10.22, 8.697], [0.591, 2.062, 8.732], [7.503, 2.592, 9.444], [2.102, 1.363, 6.38], [1.678, 7.81, 5.272], [0.85, 2.108, 10.314], [3.019, 3.725, 10.377], [9.574, 1.588, 8.388], [8.674, 0.426, 10.54], [6.942, 4.036, 9.845], [9.387, 5.207, 11.513], [5.654, 3.825, 10.807], [1.025, 2.388, 5.715], [9.637, 4.157, 6.463], [4.038, 8.484, 5.924], [7.383, 0.137, 8.339], [5.687, 0.768, 6.53], [4.567, 8.383, 11.022], [4.246, 4.523, 11.083], [10.281, 5.911, 10.31], [10.448, 8.305, 9.005], [4.615, 1.018, 9.702], [8.009, 4.823, 10.734], [1.365, 6.654, 7.653], [8.922, 6.267, 8.084], [8.324, 7.697, 10.265], [2.335, 7.808, 9.921], [2.509, 8.99, 6.03], [8.721, 9.162, 12.469], [2.26, 10.498, 5.505], [3.228, 1.165, 10.569], [4.19, 7.248, 8.301], [8.236, 1.189, 9.207], [9.948, 6.637, 5.738], [6.011, 10.142, 7.672], [7.526, 5.428, 6.044], [3.908, 7.41, 9.904], [5.747, 3.474, 6.445], [5.602, 9.768, 12.923], [4.978, 2.168, 6.985], [8.686, 4.864, 17.663], [-0.05, 6.817, 16.071], [4.911, 2.234, 8.628], [9.001, 5.64, 6.592], [6.688, 7.445, 12.236], [5.216, 6.1, 6.405], [1.629, 1.094, 7.929], [2.281, 2.432, 10.964], [0.963, 3.523, 8.092], [5.325, 8.251, 12.48], [9.497, 7.022, 9.383], [5.892, 0.782, 12.457], [2.615, 4.117, 13.488], [8.217, 7.728, 11.889], [4.254, 5.972, 10.47], [3.921, 4.556, 12.657], [1.901, 2.844, 12.542], [6.573, 4.87, 8.498], [2.074, 9.091, 7.583], [7.469, 1.054, 12.775], [5.755, 0.886, 10.828], [10.124, 0.864, 12.678], [4.87, 1.733, 13.215], [8.746, 0.265, 12.137], [6.244, 4.941, 6.891], [4.938, 7.596, 6.933], [1.471, 7.997, 8.578], [6.199, 8.6, 7.205], [1.042, 6.544, 6.054], [1.518, 5.007, 5.77], [0.704, 3.779, 6.49], [8.812, 8.965, 19.409], [3.797, 5.128, 19.621], [5.365, 6.309, 21.643], [8.865, 3.786, 21.453], [5.34, 3.866, 19.24], [7.114, 5.194, 21.935], [7.11, 9.073, 23.389], [7.218, 10.268, 19.799], [5.364, 3.784, 21.451], [7.051, 7.732, 19.352], [1.864, 6.308, 21.644], [7.129, 5.0, 19.8], [3.614, 5.194, 21.935], [0.113, -0.054, 21.921], [7.117, 6.634, 23.455], [6.913, 2.521, 19.048], [8.863, 1.065, 21.635], [3.554, 10.322, 19.661], [3.951, 9.72, 15.97], [9.4, 2.008, 18.336], [3.741, 7.841, 19.645], [3.612, 9.074, 23.393], [3.614, 6.633, 23.458], [1.656, 7.023, 18.525], [5.361, 9.037, 21.439], [3.612, 3.82, 23.404], [8.864, 6.311, 21.633], [3.612, 1.378, 23.45], [8.864, 9.04, 21.437], [5.365, 7.783, 23.026], [4.246, 7.815, 15.662], [5.152, 7.542, 17.57], [1.864, 9.034, 21.439], [7.133, 6.346, 17.844], [2.834, 3.348, 16.841], [3.88, 2.603, 18.472], [4.323, 1.845, 16.207], [0.113, 5.194, 21.934], [8.864, 7.782, 23.02], [0.115, 3.82, 23.406], [0.113, 1.377, 23.452], [2.995, 3.258, 14.777], [1.864, 7.783, 23.026], [1.863, 1.061, 21.634], [8.016, 1.51, 16.177], [7.321, 0.924, 17.94], [8.864, 2.527, 23.033], [5.364, 2.526, 23.031], [1.273, 4.648, 16.815], [-0.46, 1.255, 16.519], [7.112, 3.82, 23.407], [-0.12, 4.849, 19.72], [1.862, 3.784, 21.45], [2.258, 7.937, 15.075], [1.681, 1.794, 17.006], [3.612, -0.055, 21.919], [0.109, 6.633, 23.455], [5.363, 1.061, 21.637], [8.722, 3.659, 19.327], [3.634, 0.595, 17.685], [7.113, 1.378, 23.454], [1.948, 8.872, 19.366], [0.14, 9.783, 19.785], [9.92, 3.938, 12.284], [9.399, 7.425, 18.322], [0.112, 9.072, 23.392], [0.09, 5.808, 17.973], [7.114, -0.052, 21.92], [7.675, 7.469, 16.282], [5.558, -0.079, 17.905], [5.414, 8.898, 19.309], [1.864, 2.527, 23.029], [-0.241, 2.546, 15.027], [7.638, 3.716, 15.162], [1.584, 6.197, 15.483], [3.545, 6.456, 18.371], [-0.086, 9.799, 15.751], [1.421, 9.199, 12.557], [3.706, 1.36, 14.565], [3.353, 6.045, 16.442], [9.076, 6.489, 12.494], [9.323, 8.304, 16.404], [2.036, 9.75, 17.564], [2.19, 0.378, 14.308], [8.727, 9.932, 17.61], [4.623, 7.536, 13.723], [1.637, 5.305, 13.852], [0.004, 2.535, 13.264], [1.82, 9.64, 15.665], [5.754, 4.87, 17.574]]}, "run_times": ["melt and quench of 2 cells with the learned potential PET-MAD, 64 runs (162 atoms): 3,101 to 7,456 s each on 4 vCPUs (AMD EPYC, Intel Xeon).", "r²SCAN relaxation, 126 runs (162 atoms): 112 to 1,014 s each on 16 vCPUs (AMD EPYC, Intel Xeon).", "HSE06 single point, 4 runs (162 atoms): 435 to 557 s each on 16 vCPUs (AMD EPYC)."]}